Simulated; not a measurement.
{"formula": "ZrV2", "space_group": "Fd-3m", "property": "sound speeds, the Debye temperature, and rough estimates of the thermal conductivity", "method": {"name": "Christoffel's equation for sound, starting from the crystal as relaxed in revTPSS", "program": "VASP 6.6.1", "run_in": "revTPSS", "by_quantity": ["Debye temperature, longitudinal speed of sound, transverse speed of sound: revTPSS, from the elastic constants"], "in_general": "The elastic constants, from strained cells in the ground state's own method, give the speeds and the Debye temperature. Cahill's model gives the conductivity of a glass, and Slack's formula a rough one for the crystal, with no scattering calculated and the anharmonicity guessed from Poisson's ratio. In our test on 51 measured crystals, with r²SCAN's elastic constants, Slack's was typically off by a factor of 2.6, either way. The ground state's own program gives the stresses. Our own scripts fit the elastic constants to them, and apply the published formulas."}, "values": {"longitudinal_sound_speed_of_a_polycrystal_in_km/s": 5.0, "shear_sound_speed_of_a_polycrystal_in_km/s": 1.3, "Debye_mean_of_the_sound_speeds_in_km/s": 1.47, "highest_sound_speed_in_any_direction_in_km/s": 5.11, "lowest_sound_speed_in_any_direction_in_km/s": 1.13, "acoustic_impedance_of_a_polycrystal_in_MRayl": 33.1, "Debye_temperature_from_the_elastic_constants_in_K": 174, "least_lattice_thermal_conductivity_at_300_K_by_Cahill's_model_in_W/(m_K)": 0.6, "lattice_thermal_conductivity_at_300_K_by_Slack's_formula_in_W/(m_K)": null}, "structure": {"origin_choice": 2, "cell": {"a": 7.291}, "sites": [["Zr", "8a", 0.125, 0.125, 0.125], ["V", "16d", 0.5, 0.5, 0.5]], "relaxed_in": "revTPSS", "starting_structure": "a measured one from the Crystallography Open Database"}, "notes_on_the_results": {"notes": ["Sound, from the elastic constants by VASP's revTPSS: in a polycrystal 5.00 km/s lengthwise and 1.30 in shear, from a bulk modulus of 151 GPa, a shear modulus of 11.2 GPa and a density of 6.62 g/cm³. Its acoustic impedance is 33.1 MRayl.", "The three waves' speeds in km/s are 5.11, 1.13 and 1.13 along a. Over all directions they range from 1.13 to 5.11.", "Debye temperature: 174 K, from a mean speed of 1.47 km/s, which is over the single crystal's directions and weights the slowest waves most.", "Cahill's model gives 0.60 W/(m K) at 300 K for the conductivity that its lattice would have as a glass, which is roughly the least that it could have.", "In revTPSS it is a metal, whose electrons carry and scatter heat, so Slack's estimate is left out."]}, "run_times": {"this_calculation": ["The learned potential PET-OMat, finite-difference Hessian to precondition DFT's relaxation, 2 runs (6 atoms): 11 to 12 s each on 4 vCPUs (AMD EPYC).", "VASP, revTPSS relaxation in a fixed cell for the elastic constants, 2 runs (6 atoms, 13×13×13 k-mesh, 2 steps): 11 to 17 min each on 16 vCPUs.", "Together these used 7.6 vCPU-hours."]}}